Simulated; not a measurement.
{"formula": "MgSc6S8", "space_group": "Fm-3m", "property": "relaxed structure and formation energy", "method": {"name": "r²SCAN", "program": "dft", "known_error": "On compounds other than oxides and halides in our tests, it missed measured formation enthalpies by 0.06 eV per atom and volumes by 1.6% on average. Its competing phases and elements may have used any of our builds. Put on one zero, their energies agreed within 0.13 meV per atom in nine of ten, but about one magnetic run in fifty ended in another state."}, "notes": ["A learned potential took the relaxation's first steps, and DFT finished it. No distortion of lower symmetry was looked for, except any that an order of spins or orbitals brings, so the crystal may be unstable against one.", "The hull is built from a list of measured and predicted phases of these elements, in the same method. Most of those were relaxed by a learned potential and then loosely by DFT, which in a few left the potential's cell as it was.", "In our tests the cohesive energies of 22 transition metals missed by 0.4 eV per atom on average, and a compound carries its elements' errors in proportion.", "The states at the Fermi level are averaged over about 0.1 eV.", "A label such as S1 counts that element's sites, in the structure's order.", "The formation energy is relative to hcp Mg, hcp Sc (ferromagnetic in r²SCAN, unlike the real metal; the moments lower that metal by about 40 meV per Sc atom) and orthorhombic S₈.", "Our list of phases has no other structure of this formula, so none was compared."], "structure": {"cell": {"a": 10.389}, "sites": [["Mg", "4a", 0, 0, 0], ["Sc", "24d", 0, 0.25, 0.25], ["S", "8c", 0.25, 0.25, 0.25], ["S", "24e", 0.2476, 0, 0]], "relaxed_in": "r²SCAN", "before_relaxation": {"source": "a calculated one from the Alexandria database", "space_group": "Fm-3m", "cell": {"a": 10.408}, "sites": [["Mg", "4a", 0, 0, 0], ["Sc", "24d", 0, 0.25, 0.25], ["S", "8c", 0.25, 0.25, 0.25], ["S", "24e", 0.2484, 0, 0]]}}, "values": {"formation_energy_eV_per_atom": -2.114, "energy_above_hull_meV_per_atom": 15, "cohesive_energy_eV_per_atom": 5.41, "band_gap_eV": 0.0, "states_at_fermi_level_per_eV_per_atom": 0.3, "unenhanced_sommerfeld_coefficient_mJ_per_K2_per_mol_of_atoms": 0.71, "density_g_per_cm3": 3.26, "volume_Å3_per_atom": 18.69, "magnetic_order": "none", "dimensions_of_bonding": 3, "is_polar": false, "nearest_neighbours_Å": {"Mg–S": 2.57, "Sc–S": 2.6}, "neighbours": {"Mg": "6 S at 2.57 Å [MgS₆ octahedron]", "Sc": "6 S at 2.60 Å [ScS₆ octahedron]", "S1": "6 Sc at 2.60 Å", "S2": "1 Mg at 2.57 Å and 4 Sc at 2.60 Å"}, "shortest_distances_of_other_pairs_Å": {"Mg–Sc": 3.67, "Sc–Sc": 3.67}, "lowest_mixture_of_other_formulas": [{"formula": "Sc5S6", "space_group": "C2/m", "share_of_atoms": 0.733, "formation_energy_eV_per_atom": -2.213, "structure_is_from": "Alexandria"}, {"formula": "MgS", "space_group": "Fm-3m", "share_of_atoms": 0.133, "formation_energy_eV_per_atom": -1.677, "structure_is_from": "the Materials Project"}, {"formula": "ScS", "space_group": "P6_3/mmc", "share_of_atoms": 0.133, "formation_energy_eV_per_atom": -2.123, "structure_is_by_analogy": true}], "energy_above_that_mixture_meV_per_atom": 15}, "notes_on_the_results": {"notes": ["Through its 6 S, Mg shares edges with 12 Sc. Through its 6 S, Sc shares edges with 2 Mg and 8 Sc, and corners with 6 Sc (Sc–S–Sc 179 to 180°).", "The relaxed crystal is itself among the listed phases, one from Alexandria.", "No lower state came from starting with parallel spins. The first, coarse run had moments, which died in the relaxation."]}, "run_times": {"relaxation_and_ground_state": ["The learned potential PET-MAD, first guess at the structure, which DFT may not use (15 atoms): 9 s on 4 vCPUs (AMD EPYC).", "r²SCAN single point, 5 runs (15 atoms): from 7 s (5×5×5 k-mesh, light settings) to 10 s (7×7×7 k-mesh) on 4 vCPUs (AMD EPYC), summing to 46 s.", "r²SCAN relaxation, 2 runs (15 atoms, 5×5×5 k-mesh, spin-polarised, 4 steps): 8 to 9 s each on 16 vCPUs (AMD EPYC).", "r²SCAN single point with band energies (15 atoms, 6×6×6 k-mesh, bands at 47 k-points): 8 s on 16 vCPUs (AMD EPYC).", "Together these used 10 vCPU-minutes."]}}